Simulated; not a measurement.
{"property": "how strain changes a hop's barrier", "host": "polar orthorhombic HfO2", "formula": "HfO2", "defect": "an interstitial Sn", "symbol": "Sn_i", "method": "Plane-wave PAW DFT, in a supercell of 144 sites with one k-point away from Γ, Gaussian smearing of 0.01 eV and no symmetry, at 0 K and without vibrations, dispersion or spin–orbit coupling. The starts are the lowest form and the highest saddle of the lowest path for long-range travel that a search with elastic bands had found in r²SCAN, without strain and with an older build. r²SCAN relaxed the atoms to 0.005 eV/Å without strain, and to 0.01 at each strain of the series. The saddle, to twice those forces, came from a minimum-mode search that tested its curvature and order once but not its ends, and was mostly followed by relaxations across that mode and our own Newton steps along it. HSE06 and PBEsol each moved the atoms again, without strain. Each method has its own lattice and elastic constants, and its cutoff's middle is 570 eV in r²SCAN, 510 eV in HSE06 and 510 eV in PBEsol. Each relaxed cell was searched for lower electronic states. A strained one starts from the unstrained structure and magnetic order, so another form may come lower under strain. Dipoles come from the stress less the perfect supercell's, averaged over the defect's own symmetry. Charged formation energies have Kumagai and Oba's correction, with r²SCAN's static permittivity and its slope in the strain. Their dipoles take the band edge's own slope, in place of the program's estimated offset. A barrier is a plain difference of energies.", "known_error": "This kind missed its check against measurements. The main methods missed five measured migration volumes, all small, by 93% of their mean size on average. Only one was in a host with a gap, germanium, where r²SCAN has the right sign but over twice the size. No saddle's anisotropy was checked. A migration volume can depend on the supercell's size, mostly in oxides and Ge. In r²SCAN a larger supercell changed 13 of 77 migration volumes by over 10% and 0.5 Å³, with a median of 19% among those. Ten of them were among the 32 in oxides, and two among the five in Ge.", "definitions": "Strain and stress are positive in tension. The conventional cell's a lies along x and its b in the plane of x and y, and tensors are listed as xx, yy, zz, yz, xz and xy. The elastic dipole is minus the formation energy's slope in the strain, with the atoms' chemical potentials fixed. The relaxation volume is that energy's slope in the pressure, where 1 Å³ is 6.24 meV/GPa. It's the crystal's change of volume at a fixed number of sites. An atom's listed neighbours are only its nearest, and may leave out bonds that are over about a tenth longer. A charged defect's values depend on where its electrons go, and have the Fermi level tied to the valence band's top unless they name the conduction band. Where a strain splits either edge, dipoles and slopes take its mean. The barrier is the saddle's energy over the lowest form's, which needn't lie beside it, and leaves out the defect's formation. The migration dipole is the saddle's less the mean over the lowest form's orientations, and a positive migration volume means that pressure raises the barrier. Under biaxial strain the crystal is a film on the named plane with a free face, and under uniaxial stress a bar along the named direction with free sides, both by linear elasticity.", "notes": ["In the search its energy depended noticeably on the supercell's size.", "This charge needn't be the stable one at a given Fermi level.", "Without strain, one such path runs only along one line, or any equivalent one, and the search found none as low that spreads further."], "host_crystal": {"space_group": "Pca2_1", "a_b_c_Å": {"r²SCAN": [5.246, 5.03, 5.059], "HSE06": [5.245, 5.034, 5.061], "PBEsol": [5.228, 5.018, 5.042]}, "volume_per_atom_Å3": {"r²SCAN": 11.12, "HSE06": 11.14, "PBEsol": 11.02}, "bulk_modulus_GPa": {"r²SCAN": 223, "HSE06": 222, "PBEsol": 222}, "elastic_constants_in_r²SCAN_GPa": {"C11": 391, "C12": 149, "C13": 112, "C22": 419, "C23": 134, "C33": 411, "C44": 98, "C55": 94, "C66": 138}, "band_gap_eV": {"r²SCAN": 4.94, "HSE06": 6.09, "PBEsol": 4.34}, "gap_under_pressure_meV_per_GPa": {"r²SCAN": 11.1, "HSE06": 8.8, "PBEsol": 11.4}}, "lowest_form": {"charge": 4, "net_spin_μB": 0, "structure_in_r²SCAN": {"point_group_within_0.1_Å": "1", "in_words": "One Sn lies between the sites, with 6 O at 1.96 to 2.06 Å and 1 Hf at 2.79 Å. The host's other largest moves are O by 0.59 Å, Hf by 0.58 Å, Hf by 0.53 Å and O by 0.48 Å.", "nearest_atoms_Å": ["Sn 0.00 0.00 0.00", "O 1.34 1.01 -1.00", "O -1.24 -1.30 0.86", "O -0.36 -1.30 -1.51", "O 1.36 -1.19 0.94", "O -0.08 1.41 1.47", "O -1.38 1.31 -0.81", "Hf -2.78 -0.14 -0.10", "Hf 0.81 0.06 2.80"]}, "Bader_charges_and_volumes_in_r²SCAN": "Sn +2.48 e and 8.7 Å³; the perfect host's Hf +2.74 e and 9.8 Å³; the perfect host's O -1.37 e and 11.8 Å³", "elastic_dipole_eV": {"r²SCAN": [59.0, 30.0, 36.3, 3.8, 4.2, 1.1], "HSE06": [60.0, 29.6, 37.0, 3.5, 4.0, 1.3], "PBEsol": [53.1, 28.1, 33.4, 3.6, 4.7, 0.9]}, "relaxation_volume_Å3": {"r²SCAN": 30.6, "HSE06": 31.4, "PBEsol": 27.7}, "relaxation_volume_with_the_Fermi_level_at_the_conduction_band_Å3": {"r²SCAN": 37.7, "HSE06": 37.0, "PBEsol": 35.0}}, "saddle": {"charge": 4, "net_spin_μB": 0, "structure_in_r²SCAN": {"point_group_within_0.1_Å": "1", "in_words": "One Sn lies between the sites, with 5 O at 1.93 to 2.12 Å and 2 Hf at 2.63 to 2.67 Å. One O has 1 Sn at 1.94 Å and 3 Hf at 2.08 to 2.23 Å, and lies 0.82 Å from a site of O, which in the perfect crystal has 4 neighbours at a mean 2.18 Å. The host's other largest moves are Hf by 0.85 Å, O by 0.85 Å, Hf by 0.55 Å and Hf by 0.53 Å.", "nearest_atoms_Å": ["O 0.41 -0.86 -0.17", "Sn -0.41 0.86 0.17", "O -1.16 2.40 1.07", "Hf 0.91 -1.93 1.54", "O 0.24 2.05 -1.41", "O -2.15 -0.27 0.07", "O 1.51 1.50 0.78", "Hf 1.67 0.46 -1.38", "Hf -1.35 -1.87 -1.11", "Hf -2.38 0.76 1.96", "Hf -4.37 0.76 4.32"]}, "Bader_charges_and_volumes_in_r²SCAN": "Sn +2.40 e and 9.5 Å³; O -1.30 e and 9.8 Å³", "elastic_dipole_eV": {"r²SCAN": [55.8, 26.8, 34.7, 4.0, -19.5, 0.4], "HSE06": [57.7, 26.8, 36.3, 3.6, -20.1, 0.3], "PBEsol": [51.5, 25.0, 31.4, 4.1, -18.1, 0.7]}, "relaxation_volume_Å3": {"r²SCAN": 28.7, "HSE06": 30.0, "PBEsol": 26.1}, "relaxation_volume_with_the_Fermi_level_at_the_conduction_band_Å3": {"r²SCAN": 35.8, "HSE06": 35.7, "PBEsol": 33.4}}, "hop": {"largest_moves_between_its_ends": "Sn by (-1.4, 0.0, -2.5) Å", "barrier_eV": {"r²SCAN": 2.59, "HSE06": 2.71, "PBEsol": 2.37}, "migration_dipole_eV": {"r²SCAN": [-3.2, -3.2, -1.6, 4.0, -19.5, 0.4], "HSE06": [-2.2, -2.7, -0.7, 3.6, -20.1, 0.3], "PBEsol": [-1.5, -3.1, -2.0, 4.1, -18.1, 0.7]}, "migration_volume_Å3": {"r²SCAN": -1.9, "HSE06": -1.3, "PBEsol": -1.6}, "slopes_of_the_barrier": {"meV_per_%_of_biaxial_strain": {"(0 0 1)": {"r²SCAN": 54, "HSE06": 45, "PBEsol": 33}}, "meV_per_%_of_strain_under_uniaxial_stress": {"[1 0 0]": {"r²SCAN": 19, "HSE06": 13, "PBEsol": 1}}}, "classical_rates_with_an_assumed_prefactor_of_1e13_per_s": {"at_400_°C": {"log10_of_hops_per_s": {"r²SCAN": -6.4, "HSE06": -7.3, "PBEsol": -4.8}, "factor_at_1_GPa_of_pressure": {"r²SCAN": 1.2, "HSE06": 1.2, "PBEsol": 1.2}, "range_of_the_methods_in_decades": 2.5}}}, "agreement_of_the_methods": "Each of the defect's volumes and slopes has 3 methods. Of the 7 that aren't close to zero, they agree on every sign, and their range is a median 13% of the largest size.", "series_in_r²SCAN": {"hydrostatic_pressure": {"volume_change_%": [-1.5, 0.0, 1.5], "pressure_GPa": [3.49, 0.0, -3.19], "lowest_form": {"mean_distance_from_Sn_to_its_6_nearest_O_Å": [2.014, 2.018, 2.022]}, "saddle": {"mean_distance_from_Sn_to_its_5_nearest_O_Å": [2.03, 2.03, 2.03]}, "barrier_eV": [2.551, 2.592, 2.626]}, "biaxial_strain_on_(0 0 1)": {"strain_%": [-2.0, -1.0, 0.0, 1.0, 2.0], "stress_GPa": [-10.48, -5.03, 0.0, 4.53, 8.4], "volume_change_per_unit_strain": 1.4, "lowest_form": {"mean_distance_from_Sn_to_its_6_nearest_O_Å": [2.016, 2.015, 2.018, 2.022, 2.027]}, "saddle": {"mean_distance_from_Sn_to_its_5_nearest_O_Å": [2.025, 2.026, 2.03, 2.035, 2.042]}, "barrier_eV": [2.447, 2.526, 2.592, 2.63, 2.618]}, "uniaxial_stress_along_[1 0 0]": {"strain_%": [-1.0, 0.0, 1.0], "stress_GPa": [-3.38, 0.0, 3.15], "volume_change_per_unit_strain": 0.52, "lowest_form": {"mean_distance_from_Sn_to_its_6_nearest_O_Å": [2.018, 2.018, 2.018]}, "saddle": {"mean_distance_from_Sn_to_its_5_nearest_O_Å": [2.029, 2.03, 2.03]}, "barrier_eV": [2.571, 2.592, 2.608]}}, "run_times": ["r²SCAN relaxation and search for lower states of the perfect supercell, in the DFT code (144 atoms): 171 s on 16 vCPUs (AMD EPYC).", "r²SCAN relaxation and search for lower states, in the DFT code (145 atoms): 332 s on 16 vCPUs (Intel Xeon).", "r²SCAN relaxations and searches for lower states under strain of the perfect supercell, in the DFT code, 3 runs (144 atoms): 252 to 462 s each on 16 vCPUs (AMD EPYC).", "r²SCAN relaxations and searches for lower states under strain, in the DFT code (145 atoms): 1,534 s on 16 vCPUs (Intel Xeon).", "r²SCAN saddle search and search for lower states, in the DFT code (145 atoms): 796 s on 16 vCPUs (AMD EPYC).", "r²SCAN saddle searches and searches for lower states under strain, in the DFT code (145 atoms): 1,357 s on 16 vCPUs (AMD EPYC).", "HSE06 relaxation and search for lower states of the perfect supercell, in the DFT code (144 atoms): 43 s on one H200.", "HSE06 relaxation and search for lower states, in the DFT code (145 atoms): 40 s on one H200.", "HSE06 saddle search and search for lower states, in the DFT code (145 atoms): 37 s on one H200.", "PBEsol relaxation and search for lower states of the perfect supercell, in the DFT code (144 atoms): 105 s on 8 vCPUs (AMD EPYC).", "PBEsol relaxation and search for lower states, in the DFT code (145 atoms): 290 s on 8 vCPUs (Intel Xeon).", "PBEsol saddle search and search for lower states, in the DFT code (145 atoms): 216 s on 8 vCPUs (AMD EPYC)."]}